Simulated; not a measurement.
{"formula": "Ba3Al2S6", "space_group": "C2/c", "property": "Seebeck coefficient against doping and temperature", "of": {"carriers": "holes"}, "method": {"name": "Boltzmann equation at a constant relaxation time, on HSE06's bands with spin–orbit coupling, as our own script fitted them to its levels and r²SCAN's", "program": "The DFT code and BoltzTraP2 26.3.1", "known_error": "In our only tests with gaps over 1 eV in r²SCAN, on three oxides and TiCoSb, whose gaps reach 2.2 eV, it fell short of all 14 measured coefficients, typically by a third. Our checks add no k-points between the lines that a note describes, so a value can occasionally be off by several times what they show, above all where many bands cross near an edge, as in a supercell."}, "notes": ["Each mass is that of one parabolic band with as many holes and the same conductivity or Seebeck coefficient.", "The values without an axis are for grains of all orientations side by side. In so low a symmetry the axes are the conductivity's principal ones, which are found anew at each doping and temperature.", "While one sign of carrier conducts, the coefficient depends on how the relaxation time changes with energy, and not on its length. The second set of values has scattering in proportion to the density of states, which in doped crystals missed measurements by more, nearly always falling short, and sometimes had the wrong sign.", "The highest power factor is sought among the dopings of 10¹⁷ to 10²¹ per cm³ that give the coefficient the carriers' own sign, and leave the Fermi level within 0.5 eV of the gap.", "Doping only moves the Fermi level in the static crystal's bands, which is crude at 10²¹ per cm³. Phonon drag and polarons are left out, and whether the crystal can be so doped or so heated isn't calculated.", "The remaining notes are on the crystal's structure and ground state.", "The gap in r²SCAN+rVV10 is typically 20 to 30% too narrow, by our tests."], "values": {"net_doping_per_cm3": [1e+18, 1e+19, 1e+20, 1e+21], "seebeck_coefficient_microvolt_per_K": {"300 K": [553, 357, 176, 53], "600 K": [662, 464, 271, 102], "900 K": [722, 523, 327, 146]}, "seebeck_coefficient_with_scattering_by_density_of_states_microvolt_per_K": {"300 K": [481, 285, 102, -14], "600 K": [588, 390, 196, 37], "900 K": [651, 453, 257, 80]}, "seebeck_coefficient_by_axis_microvolt_per_K": {"best conducting": {"300 K": [551, 354, 175, 58], "600 K": [659, 461, 268, 94], "900 K": [710, 511, 314, 125]}, "second": {"300 K": [558, 361, 177, 36], "600 K": [660, 462, 268, 102], "900 K": [727, 529, 333, 159]}, "third": {"300 K": [559, 363, 182, 52], "600 K": [681, 484, 291, 139], "900 K": [767, 569, 374, 205]}}, "conductivity_over_relaxation_time_1e18_per_ohm_m_s": {"300 K": [0.018, 0.17, 1.5, 7.2], "600 K": [0.0094, 0.093, 0.88, 5.6], "900 K": [0.0062, 0.062, 0.6, 4.6]}, "conductivity_over_relaxation_time_by_axis_1e18_per_ohm_m_s": {"best conducting": {"300 K": [0.037, 0.36, 3.1, 15], "600 K": [0.019, 0.19, 1.8, 11], "900 K": [0.012, 0.12, 1.2, 8.7]}, "second": {"300 K": [0.01, 0.1, 0.9, 3.9], "600 K": [0.0054, 0.054, 0.5, 3.1], "900 K": [0.0036, 0.036, 0.35, 2.6]}, "third": {"300 K": [0.0063, 0.062, 0.55, 2.7], "600 K": [0.0036, 0.036, 0.34, 2.4], "900 K": [0.0028, 0.028, 0.27, 2.4]}}, "fermi_level_below_the_valence_band_top_eV": {"300 K": [-0.1, -0.04, 0.03, 0.13], "600 K": [-0.29, -0.17, -0.04, 0.1], "900 K": [-0.5, -0.32, -0.14, 0.07]}, "conductivity_mass_in_electron_masses": {"300 K": [1.6, 1.6, 1.9, 3.9], "600 K": [3.0, 3.0, 3.2, 5.0], "900 K": [4.5, 4.5, 4.7, 6.1]}, "seebeck_mass_in_electron_masses": {"300 K": [1.6, 1.6, 1.7, 1.8], "600 K": [1.9, 1.9, 1.9, 1.8], "900 K": [1.9, 1.9, 2.0, 1.9]}, "highest_power_factor_over_relaxation_time_1e10_W_per_m_K2_s": {"300 K": 4.8, "600 K": 7.9, "900 K": 10}, "doping_at_that_power_factor_per_cm3": {"300 K": 1e+20, "600 K": 3e+20, "900 K": 6e+20}, "seebeck_coefficient_at_that_power_factor_microvolt_per_K": {"300 K": 158, "600 K": 181, "900 K": 182}, "gap_of_these_bands_eV": 4.02}, "structure": {"cell": {"a": 9.053, "b": 14.452, "c": 8.983, "beta": 91.94}, "sites": [["Ba", "4e", 0, 0.0358, 0.25], ["Ba", "8f", 0.0987, 0.3627, 0.01], ["Al", "8f", 0.1831, 0.1652, 0.5672], ["S", "8f", 0.0587, 0.1433, 0.9565], ["S", "8f", 0.1833, 0.4503, 0.3366], ["S", "8f", 0.2273, 0.3069, 0.6675]], "relaxed_in": "r²SCAN+rVV10", "starting_structure": "a guess, made by putting other elements into another crystal's structure, and relaxing or resizing it with learned potentials"}, "ground_state": {"method": "r²SCAN+rVV10", "program": "dft", "energy_above_hull_meV_per_atom": 3, "magnetic_order": "none"}, "notes_on_the_results": {"notes": ["The bands are r²SCAN's, corrected by a fit to HSE06's own levels at 35 k-points. Near the edges the fit misses a point that is left out of it by about 3 meV, on average.", "The bands have a gap of 4.02 eV, against a gap of 3.43 eV in r²SCAN with spin–orbit coupling.", "Within 0.3 eV of their top, the valence bands have maxima at Γ (one valley), at the zone-boundary point k = (0, 1, 0.5) (one valley, 0.11 eV lower) and at the zone-boundary point k = (0, 1, 0.5) (one valley, 0.17 eV lower). Here k is in the reciprocal axes of the conventional cell. Valleys with a barrier of under 15 meV between them count as one. Where two bands cross, the interpolation can make the crossing look like a valley.", "The sums count the calculated bands' states within 1.2 eV of the band edges, with BoltzTraP2's limit on the Fermi function's argument (fd._FD_XMAX) set to 60. For the second set, our script finds the mean squared velocity at each energy in bins of 0.005 meV, on up to eight randomly shifted k-meshes.", "BoltzTraP2 interpolated the bands from 500 k-points that symmetry leaves distinct, and misses further points near the edges by about 1 meV. The crystal's lattice planes lie up to 9.0 Å apart, so each k-point near a band edge was put on a line of 12 across the zone, at right angles to those planes. As a check, the sums were repeated with lines of half as many, and with a Fourier series that is smoother from one line to the next, each time with other random shifts. That changes the given tables of Seebeck coefficients and conductivities by 2% or less, with a coefficient's size taken as at least 86 μV/K and at most 500."]}, "run_times": {"this_property": ["r²SCAN single point (22 atoms, 16 k-points): 13 s on 4 vCPUs (AMD EPYC).", "r²SCAN single point (22 atoms, 72 k-points): 9 s on 16 vCPUs (AMD EPYC).", "r²SCAN single point with band energies, 3 runs (22 atoms, 16 k-points): from 8 s (bands at 15 k-points) to 13 s (bands at 60 k-points) on 16 vCPUs (AMD EPYC), summing to 32 s.", "r²SCAN+SOC single point with band energies, 6 runs (22 atoms, 16 k-points): from 18 s (bands at 5 k-points) to 97 s (bands at 73 k-points) on 16 vCPUs (Intel Xeon), summing to 5.1 min.", "Gaussian-process model of a hybrid's correction to the bands, 3 runs: 1 to 2 s each on 4 vCPUs (AMD EPYC), summing to 5 s.", "HSE06+SOC single point with band energies, 2 runs (22 atoms, 8 k-points, light settings): 2.0 min (bands at 18 k-points) and 4.1 min (bands at 12 k-points) on 32 vCPUs.", "r²SCAN+SOC single point with band energies, 4 runs (22 atoms, 16 k-points): from 3.1 min (bands at 84 k-points) to 4.0 min (bands at 83 k-points) on 16 vCPUs (Intel Xeon), summing to 14 min.", "BoltzTraP2, band interpolation and Boltzmann transport, 3 runs (22 atoms, 22 bands): from 13 s to 16 s (both of those: 500 irreducible k-points) on 4 vCPUs (AMD EPYC), summing to 43 s.", "BoltzTraP2, band interpolation and search for valleys (22 atoms, 22 bands, 172 irreducible k-points): 2 s on 4 vCPUs (AMD EPYC).", "Together these used 8.6 vCPU-hours."]}}